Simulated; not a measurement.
{"formula": "Y5Ag4Al", "space_group": "P4/mmm", "property": "relaxed structure and formation energy", "method": {"name": "r²SCAN", "program": "dft", "known_error": "On alloys and other crystals with few anions or none in our tests, it missed measured formation enthalpies by 0.05 eV per atom and volumes by 1.5% on average. Its competing phases and elements may have used any of our builds. Put on one zero, their energies agreed within 0.13 meV per atom in nine of ten, but about one magnetic run in fifty ended in another state."}, "notes": ["A learned potential took the relaxation's first steps, and DFT finished it. No distortion of lower symmetry was looked for, except any that an order of spins or orbitals brings, so the crystal may be unstable against one.", "The hull is built from a list of measured and predicted phases of these elements, in the same method. Most of those were relaxed by a learned potential and then loosely by DFT, which in a few left the potential's cell as it was.", "In our tests the cohesive energies of 22 transition metals missed by 0.4 eV per atom on average, and a compound carries its elements' errors in proportion.", "The states at the Fermi level are averaged over about 0.1 eV.", "A label such as Y1 counts that element's sites, in the structure's order.", "The formation energy is relative to hcp Y (ferromagnetic in r²SCAN, unlike the real metal; the moments lower that metal by about 40 meV per Y atom), fcc Ag and fcc Al.", "Our list of phases has no other structure of this formula, so none was compared."], "values": {"formation_energy_eV_per_atom": -0.351, "energy_above_hull_meV_per_atom": 3, "cohesive_energy_eV_per_atom": 3.92, "band_gap_eV": 0.0, "states_at_fermi_level_per_eV_per_atom": 0.54, "unenhanced_sommerfeld_coefficient_mJ_per_K2_per_mol_of_atoms": 1.27, "density_g_per_cm3": 6.31, "volume_Å3_per_atom": 23.77, "magnetic_order": "none", "dimensions_of_bonding": 3, "is_polar": false, "nearest_neighbours_Å": {"Y–Ag": 3.12, "Y–Al": 3.14}, "neighbours": {"Y1": "8 Ag at 3.12 Å and 6 Y (4 at 3.61 and 2 at 3.65 Å)", "Y2": "8 Ag (4 at 3.15 and 4 at 3.16 Å) and 6 Y (4 at 3.61 and 2 at 3.65 Å)", "Y3": "4 Ag at 3.12 Å, 4 Al at 3.14 Å and 6 Y (4 at 3.61 and 2 at 3.65 Å)", "Ag1": "8 Y (4 at 3.12 and 4 at 3.15 Å) and 6 Ag (1 at 3.60, 4 at 3.61 and 1 at 3.71 Å)", "Ag2": "8 Y (4 at 3.12 and 4 at 3.16 Å), 5 Ag (4 at 3.61 and 1 at 3.71 Å) and 1 Al at 3.61 Å", "Al": "8 Y at 3.14 Å [cube]"}, "shortest_distances_of_other_pairs_Å": {"Al–Al": 3.61}, "lowest_mixture_of_other_formulas": [{"formula": "YAg", "space_group": "Pm-3m", "share_of_atoms": 0.8, "formation_energy_eV_per_atom": -0.323, "structure_is_from": "the Materials Project"}, {"formula": "YAl", "space_group": "Pbcm", "share_of_atoms": 0.2, "formation_energy_eV_per_atom": -0.479, "structure_is_by_analogy": true}], "energy_above_that_mixture_meV_per_atom": 3}, "structure": {"cell": {"a": 3.61, "c": 18.241}, "sites": [["Y", "1a", 0, 0, 0], ["Y", "2g", 0, 0, 0.1999], ["Y", "2g", 0, 0, 0.4001], ["Ag", "2h", 0.5, 0.5, 0.0985], ["Ag", "2h", 0.5, 0.5, 0.3019], ["Al", "1d", 0.5, 0.5, 0.5]], "relaxed_in": "r²SCAN", "before_relaxation": {"source": "a calculated one from the Alexandria database", "space_group": "P4/mmm", "cell": {"a": 3.616, "c": 18.432}, "sites": [["Y", "1a", 0, 0, 0], ["Y", "2g", 0, 0, 0.2009], ["Y", "2g", 0, 0, 0.401], ["Ag", "2h", 0.5, 0.5, 0.0993], ["Ag", "2h", 0.5, 0.5, 0.3022], ["Al", "1d", 0.5, 0.5, 0.5]]}}, "notes_on_the_results": {"notes": ["The relaxed crystal is itself among the listed phases, one from Alexandria.", "No lower state came from starting with parallel or opposed spins."]}, "run_times": {"relaxation_and_ground_state": ["The learned potential PET-MAD, first guess at the structure, which DFT may not use (10 atoms): 11 s on 4 vCPUs (AMD EPYC).", "r²SCAN single point, 12 runs: from 8 s (10 atoms, 128 k-points, light settings) to 26 s (20 atoms, 64 k-points, spin-polarised, light settings) on 4 vCPUs (AMD EPYC), summing to 3.3 min.", "r²SCAN single point (20 atoms, 81 k-points, spin-polarised, light settings): 14 s on 16 vCPUs (AMD EPYC).", "r²SCAN relaxation (10 atoms, 162 k-points, 4 steps): 7 s on 16 vCPUs (AMD EPYC).", "r²SCAN single point with band energies (10 atoms, 256 k-points, bands at 124 k-points): 10 s on 16 vCPUs (AMD EPYC).", "Together these used 22 vCPU-minutes."]}}